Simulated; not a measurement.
{"formula": "NpH3", "space_group": "Cmc2_1", "property": "band gap", "method": {"name": "HSE06, without phonons or spin–orbit coupling", "program": "dft", "known_error": "We have no test on such magnets, and in our tests on four magnetic dioxides of actinides HSE06 missed the measured gap by 0.3 eV on average."}, "notes": ["The least direct gap is taken within one spin.", "Spin–orbit coupling, which is left out, splits the 5f bands of neptunium, and may change this gap markedly.", "HSE06's band edges were sought on its k-mesh, at points where the ground state's bands lie at or near their edges, and where its own levels pointed to a narrower gap. So a place that symmetry doesn't fix is usually taken from those bands, and is only rough.", "HSE06 with spin–orbit coupling isn't set up here for magnets.", "Coordinates of k are in the reciprocal axes of the conventional cell.", "The remaining notes are on the crystal's structure and ground state.", "A partly filled 5f shell has several states in r²SCAN, and a calculation can end in one that is up to 0.1 eV per atom above the lowest, with another gap and another ranking of the magnetic orders. An order of the 5f electrons can distort a crystal far more here than it really does: in our tests it strained a cubic one by 3.5%.", "The ground state's moments on neptunium are the spins alone, without the orbital moments that spin–orbit coupling brings. The real moments on neptunium, and their order, may be quite different, or they may vanish.", "r²SCAN puts the filled 5f levels of neptunium too high and the empty ones too low, so the real gap may be much wider than r²SCAN's.", "The ground state's two gaps alone don't show whether spin–orbit coupling has inverted the bands.", "r²SCAN can choose the wrong magnetic order, or give one to a crystal that really has none."], "caution": "The crystal's structure or ground state is in some doubt; see the notes after the results.", "structure": {"cell": {"a": 11.281, "b": 6.524, "c": 6.725}, "sites": [["Np", "4a", 0, 0.1667, 0], ["Np", "8b", 0.166, 0.3347, 0.5002], ["H", "4a", 0, 0.1527, 0.3424], ["H", "4a", 0, 0.1954, 0.6574], ["H", "4a", 0, 0.4981, 0.9392], ["H", "8b", 0.1517, 0.3469, 0.1574], ["H", "8b", 0.1665, 0.0008, 0.5864], ["H", "8b", 0.1733, 0.3253, 0.8426]], "relaxed_in": "r²SCAN", "starting_structure": "a calculated one from the Materials Project"}, "values": {"band_gap_eV": 1.3, "gap_type": "indirect", "valence_top_at": "near k = (0.58, 0, 0)", "conduction_bottom_at": "Γ", "least_direct_gap_eV": 1.34, "least_direct_gap_at": "Γ", "band_gap_with_spin_orbit_eV": null}, "ground_state": {"method": "r²SCAN", "program": "dft", "energy_above_hull_meV_per_atom": 41, "band_gap_eV": 0.58, "band_gap_with_spin_orbit_eV": 0.4, "magnetic_order": "ferrimagnetic", "kind_of_order_is_decided_in_this_method": false}, "notes_on_the_results": {"notes": ["Both edges belong to the majority spin.", "The remaining notes are on the crystal's structure and ground state.", "The crystal's relaxation moved far from the starting structure.", "The crystal's structure is within 0.1 Å of space group P6_3cm.", "The crystal's relaxation began in space group P-3c1 with 24 atoms in the primitive cell, and didn't keep that symmetry.", "The crystal lies 41 meV per atom above another structure of this formula, one built by analogy with a form of UH₃, in space group Pm-3n.", "The magnetic order is undecided, since the order that was lowest in rougher runs has no final run on this structure.", "The pattern of the opposed spins is in doubt, since the order that was lowest in rougher runs seems to lack a change of structure by which the ground state gained."]}, "run_times": {"this_property": ["HSE06 single point with band energies, 2 runs (24 atoms, 36 k-points, bands at 4 k-points, spin-polarised): 5.4 to 7.0 min each on 16 vCPUs (AMD EPYC).", "PBEsol+U single point, 2 runs (24 atoms, 18 k-points, spin-polarised): 26 to 53 s each on 4 vCPUs (AMD EPYC).", "PBEsol+U search for the lowest filling of the orbitals (24 atoms, 18 k-points, spin-polarised, light settings): 40 s on 4 vCPUs (AMD EPYC).", "Together these used 3.4 vCPU-hours."]}}